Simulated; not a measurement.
{"formula": "SrCu5Au7", "space_group": "Imm2", "property": "electric field gradients and quadrupole couplings", "method": {"name": "r²SCAN", "program": "dft", "known_error": "These runs use's own PAW data, which differ from the ground state's."}, "notes": ["The gradients are for atoms at rest. Vzz is the tensor's principal value of largest size. A coupling is the size of eQVzz/h, for the isotope's tabulated quadrupole moment Q (Stone, IAEA, INDC(NDS)-0833, 2021). A site's number counts its element's sites in the structure's order.", "Spin–orbit coupling is left out, which can move the gradients at and beside Au. In our tests it moved some heavy elements' by next to nothing, and Bi's in Bi₂Se₃ by over half.", "At Sr, Cu1 and Cu2, a coarser mesh of k-points may change the gradient by up to a quarter, or by 0.04 × 10²¹ V/m² where it is small."], "values": {"sites": {"Sr": {"Vzz_1e21_V_per_m2": -0.51, "asymmetry": 0.3, "isotope": "87Sr", "quadrupole_coupling_size_MHz": 3.78, "highest_NQR_line_MHz": 0.626}, "Cu1": {"Vzz_1e21_V_per_m2": -2.21, "asymmetry": 0.07, "isotope": "63Cu", "quadrupole_coupling_size_MHz": 11.7, "highest_NQR_line_MHz": 5.87}, "Cu2": {"Vzz_1e21_V_per_m2": 2.79, "asymmetry": 0.66, "isotope": "63Cu", "quadrupole_coupling_size_MHz": 14.8, "highest_NQR_line_MHz": 7.93}, "Au1": {"Vzz_1e21_V_per_m2": 14.2, "asymmetry": 0.25, "Vzz_axis": "along c (along its bonds to Au and Sr)", "isotope": "197Au", "quadrupole_coupling_size_MHz": 187, "highest_NQR_line_MHz": 94.6}, "Au2": {"Vzz_1e21_V_per_m2": 14.9, "asymmetry": 0.4, "Vzz_axis": "along c (towards a neighbouring Au)", "isotope": "197Au", "quadrupole_coupling_size_MHz": 197, "highest_NQR_line_MHz": 101}, "Au3": {"Vzz_1e21_V_per_m2": -13.9, "asymmetry": 0.01, "Vzz_axis": "along b", "isotope": "197Au", "quadrupole_coupling_size_MHz": 184, "highest_NQR_line_MHz": 92.1}, "Au4": {"Vzz_1e21_V_per_m2": -17.9, "asymmetry": 0.27, "Vzz_axis": "at 30° to its shortest bond (to Cu)", "isotope": "197Au", "quadrupole_coupling_size_MHz": 237, "highest_NQR_line_MHz": 120}, "Au5": {"Vzz_1e21_V_per_m2": 12.1, "asymmetry": 0.7, "Vzz_axis": "along b (towards a neighbouring Au)", "isotope": "197Au", "quadrupole_coupling_size_MHz": 160, "highest_NQR_line_MHz": 86.2}}}, "structure": {"cell": {"a": 5.231, "b": 9.048, "c": 9.079}, "sites": [["Sr", "2a", 0, 0, 0], ["Cu", "2b", 0, 0.5, 0.2622], ["Cu", "8e", 0.2486, 0.255, 0.2466], ["Au", "2a", 0, 0, 0.3437], ["Au", "2a", 0, 0, 0.6622], ["Au", "2b", 0, 0.5, 0.7227], ["Au", "4d", 0, 0.2885, 0.4922], ["Au", "4d", 0, 0.3441, 0.0019]], "relaxed_in": "r²SCAN", "starting_structure": "a calculated one from the Alexandria database"}, "ground_state": {"method": "r²SCAN", "program": "dft", "energy_above_hull_meV_per_atom": 26, "magnetic_order": "none"}, "notes_on_the_results": {"notes": ["By Löwdin's projections in the DFT code, Au1's d orbitals hold 9.78 electrons, and dxy + dx²−y² − (dxz + dyz)/2 − dz² is 0.00, with z along the axis of Vzz; Au2's d orbitals hold 9.77 electrons, and dxy + dx²−y² − (dxz + dyz)/2 − dz² is 0.00, with z along the axis of Vzz; Au4's d orbitals hold 9.74 electrons, and dxy + dx²−y² − (dxz + dyz)/2 − dz² is +0.02, with z along the axis of Vzz. These counts move charge from anions to cations, so they compare only between sites with like neighbours, and to about 0.03 electron. A positive imbalance makes Vzz more positive, but uneven p orbitals, which aren't counted, often outweigh it.", "The gradient at Au1, Au2, Au3, Au4 and Au5 is less sure than the known error says. Those of linear gold(I) were 11 to 38% too small, and those of square-planar gold(III) up to 1.9 mm/s off, most of all where the measured one is near zero."]}, "run_times": {"this_property": ["r²SCAN single point with electric field gradients (13 atoms, 864 k-points): 4.0 min on 4 vCPUs (Intel Xeon).", "r²SCAN single point with electric field gradients on a coarser k-mesh as a check (13 atoms, 500 k-points): 2.2 min on 4 vCPUs (Intel Xeon).", "r²SCAN single point (13 atoms, 500 k-points): 34 s on 16 vCPUs (AMD EPYC).", "Together these used 34 vCPU-minutes."]}}